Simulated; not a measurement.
{"formula": "Cs2AmCl4", "space_group": "I4/mmm", "property": "refractive index and optical absorption", "method": {"name": "r²SCAN+rVV10 by independent particles, moved to HSE06's gap, without excitons, local fields, phonons or spin–orbit coupling", "program": "dft", "known_error": "In our test on PbTe, whose gap spin–orbit coupling nearly closes, this method falsely made it a solar cell of 28% efficiency."}, "notes": ["Spin–orbit coupling, which is left out, may change the gap and this spectrum.", "The onsets share the error of HSE06's gap. We have no test on such magnets, and in our tests on four magnetic dioxides of actinides HSE06 missed the measured gap by 0.3 eV on average.", "The remaining notes are on the crystal's structure and ground state.", "Nearly all the compounds of Am from which the hull is built are copies of like elements' compounds, so a missing competing phase is likelier than usual.", "In our tests against measurement, r²SCAN bound trivalent americium too weakly, by about 0.8 eV for each Am atom, and tetravalent by 0.4. So it can make americium divalent where it really isn't.", "r²SCAN puts the filled 5f levels of americium too high and the empty ones too low, so the real gap may be much wider than r²SCAN's, as it was by 1.5 to 2 eV in our tests of three dioxides.", "The ground state's two gaps alone don't show whether spin–orbit coupling has inverted the bands.", "With spin–orbit coupling a gap in r²SCAN+rVV10 is usually too narrow, unless the bands are inverted, so it needn't be nearer the real one than the gap without.", "r²SCAN+rVV10 can choose the wrong magnetic order, or give one to a crystal that really has none."], "caution": "Some of these results are doubtful; see the notes after them.", "structure": {"cell": {"a": 5.547, "c": 17.234}, "sites": [["Cs", "4e", 0, 0, 0.3595], ["Am", "2a", 0, 0, 0], ["Cl", "4c", 0, 0.5, 0], ["Cl", "4e", 0, 0, 0.1643]], "relaxed_in": "r²SCAN+rVV10", "starting_structure": "a calculated one, made by putting other elements into a structure from the Materials Project or the Crystallography Open Database, with its cell estimated from like compounds, by learned potentials and a fit to DFT's volumes"}, "values": {"refractive_index_at_long_wavelengths": 1.73, "electronic_permittivity": 2.98, "refractive_index_at_589_nm": 1.9, "refractive_index_at_589_nm_by_polarisation": {"across c": 1.98, "along c": 1.75}, "birefringence_at_long_wavelengths": 0.061, "birefringence_at_589_nm": 0.233, "abbe_number": null, "onset_of_direct_absorption_at_1_per_μm_eV": 2.05, "onset_above_band_gap_eV": 0.0, "onset_of_direct_absorption_at_10_per_μm_eV": 2.98, "direct_absorption_at_589_nm_per_μm": 3.6, "efficiency_of_an_ideal_solar_cell_0.5_μm_thick_by_direct_absorption_percent": 21.0}, "ground_state": {"method": "r²SCAN+rVV10", "program": "dft", "energy_above_hull_meV_per_atom": 39, "magnetic_order": "ferromagnetic", "kind_of_order_is_decided_in_this_method": false}, "notes_on_the_results": {"notes": ["Spin–orbit coupling takes much of r²SCAN+rVV10's gap, so this spectrum, which lacks it, may be far from the real one.", "Every transition is moved up by 1.21 eV, which makes the least direct gap 2.05 eV, as in HSE06. That is also its band gap.", "The transition across r²SCAN+rVV10's least direct gap, at Γ, is weak: its Kane energy 2|p|²/m is 0.42 eV, as a mean over polarisations (0.62 across c and 0.00 along c). That is summed over the 2 transitions within about 0.03 eV of the lowest. The first transition at that point whose mean Kane energy is 1 eV or more lies 2.64 eV higher.", "Some polarisation reaches 1 per μm at 2.05 eV, and at 2.75 eV all of them do, a spread of 0.70 eV. By axis, it is first reached at 2.05 eV across c and 2.75 eV along c.", "Up to 9 eV, the mean ε₂, smoothed by 0.1 eV, has peaks of 0.55 at 2.4 eV, 1.7 at 3.1 eV and 0.50 at 4.9 eV.", "Light of 589 nm lies above the direct gap, so the index there is the real part of a complex one, which we haven't tested and which can change fast with the wavelength. The mean index doesn't rise from 656 nm to 486, where it is 1.84 and 1.80, so it has no Abbe number.", "Sunlight (AM1.5G) offers 13.5 mA/cm² above the band gap of 2.05 eV, of which a film 500 nm thick on a mirror, with no reflection at its front, absorbs 13.1. With only the radiative loss of a perfect absorber with that gap, a film's efficiency would be 21.0%. That is as uncertain as the absorption near the edge.", "The shift exceeds the gap that it corrects, so the strength of the absorption near the edge is uncertain. Where that absorption is strong, the index is uncertain too, even at long wavelengths. In a magnet one shift for all transitions is crude, and those within an ion's own shell, which colour many such crystals, are missing. With Am, spin–orbit coupling could lower the edge by anything from almost nothing to about 1.2 eV, and no value from this spectrum is corrected for that. If p, d or f levels of Am form a band edge, spin–orbit coupling mixes them, which can brighten a weak or forbidden transition, though not one that parity forbids, and can shrink the spread between polarisations. r²SCAN+rVV10 misplaces the f levels of Am, so the transitions from or to them are unreliable.", "The remaining notes are on the crystal's structure and ground state.", "The magnetic order is undecided, since the lowest states are too close to rank with confidence."]}, "run_times": {"this_property": ["HSE06 single point with band energies (7 atoms, 32 k-points, bands at 2 k-points, spin-polarised): 97 s on 16 vCPUs (Intel Xeon).", "r²SCAN+rVV10 single point with independent-particle optics, 2 runs (7 atoms, 200 k-points, spin-polarised): 62 s (1 k-point for the optics, 25 empty bands) and 8.4 min (58 empty bands, k·p interpolation between the k-points) on 4 vCPUs (Intel Xeon).", "Together these used 64 vCPU-minutes."]}}